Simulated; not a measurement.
{"fragment": "CH3CHCH", "formula": "C3H5", "face": "Mo(110)", "about": "Part of a network of reactions for the thermal atomic layer deposition of Mo on itself. The slab was cut from the crystal at rev-vdW-DF2's lattice (a = 3.149 Å), and is 6.7 Å thick, with its lowest 50% of atoms held. In rev-vdW-DF2's tests of this slab with Cl, CO and an adatom, a finer k-mesh than the energies' moved an energy of adsorption by up to 0.03 eV (1.5%), a wider cell (where the site was the same) by 0.02 eV (0.8%), and more held layers by 0.02 eV (0.9%), where the percentages are of those energies' mean size. ", "method": "Plane-wave PAW DFT. rev-vdW-DF2 made the structures and vibrations, from starts that learned potentials proposed, and r²SCAN+rVV10, optB88-vdW and RPBE are single points on those structures. optB88-vdW is close kin to rev-vdW-DF2, so their agreement shows little, and RPBE has no dispersion, so it binds large fragments too weakly. A star marks what is adsorbed. Each fragment is alone in its cell on a clean face, where a film that grows is crowded and rough. Energies are electronic, with no zero-point energy unless they say so. The slab is Mo64, with its lowest 32 atoms held, in a cell of 1.12 nm² by 25 Å, with a dipole correction. Its k-mesh is 2×2 shifted for structures and 3×3 for energies, which are extrapolated from a Gaussian smearing of 0.2 eV. Each energy had a search for lower electronic states. rev-vdW-DF2's also tested for a magnet, and the other methods have spin only where it found one. Free molecules and solids were relaxed in rev-vdW-DF2 too, in cells and meshes of their own, and each method has one cutoff for them and the slab. Atoms count as bonded within 1.22 times the sum of their covalent radii plus 0.1 Å, and hollows of different stacking aren't told apart. Wavenumbers are with the slab held still, so by the reduced mass the stretch of a bond to one of its atoms is too low, by up to about half where that atom is much the lighter.", "search": "The learned potential PET-MAD relaxed 48 starts, which were made by docking it at random sites. It then tried 32 changes to the lowest. Another learned potential relaxed 96 more starts. DFT relaxed 5 of the proposed structures.", "known_errors": ["Against 9 binding energies of H, O and small molecules on Ru, Rh and Ir, derived from measurements, the mean absolute error was 0.33 eV (29% of the mean size) in rev-vdW-DF2, 0.49 (43%) in r²SCAN+rVV10, 0.33 (29%) in optB88-vdW and 0.29 (25%) in RPBE. In rev-vdW-DF2, all of them were too strong. RPBE's error is mostly that of NH₃ and two alkanes, which it binds too weakly or not at all. In rev-vdW-DF2, 7 differences between them of over 0.2 eV (0.61 on average) were 25% off, and 100% had the right sign. So rev-vdW-DF2 missed our pass mark (0.2 eV and 25%, with differences under 50% off and 85% right in sign). Trends between faces are barely tested. No measured case had a halogen, a precursor or a large ligand, or was on Mo or a compound.", "A random 75 early fragments were searched again, about three times as hard and from another seed. In rev-vdW-DF2 that found a state over 0.1 eV lower (3% of a mean formation energy) in 6 of them, by at most 0.8 eV. The larger ones among them had had about 50 to 65 starts on PET-MAD, where later ones have 112."], "first_starts_that_became_something_else_on_PET-MAD": {"CH3CCH* + H*": 21}, "formation_energy_eV": {"reaction": "3 CH4(g) → CH3CHCH* + 3.5 H2(g)", "rev-vdW-DF2": 1.29, "r²SCAN+rVV10": 1.44, "optB88-vdW": 1.37, "RPBE": 2.43, "range": "1.14 eV, 70% of their mean size (0.15 eV without RPBE)", "signs": "agree"}, "in_rev-vdW-DF2": {"bonded": "C to 3 Mo; C to 2 Mo; H to 1 Mo", "bonds_to_the_slab_Å": {"C1–Mo(s)": [2.21, 2.23, 2.27], "C3–Mo(s)": [2.23, 2.41], "H4–Mo(s)": [1.98]}, "own_bonds_Å": {"C1–H2": 1.11, "C1–C3": 1.48, "C3–H4": 1.17, "C3–C5": 1.52, "C5–H6": 1.1, "C5–H7": 1.1, "C5–H8": 1.1}, "bader_charge_e": -0.98, "bader_charges_e": {"C1": -0.71, "H2": 0.04, "C3": -0.31, "H4": -0.06, "C5": 0.03, "H6": 0.01, "H7": 0.01, "H8": 0.01}, "work_function_eV": {"clean": 4.84, "with_it": 4.45}, "d_band_centre_of_the_bonded_atoms_when_clean_eV": -0.21, "largest_move_of_a_slab_atom_Å": 0.11, "wavenumbers_cm-1": "74 138 190 233 273 365 413 469 655 836 924 969 993 1075 1109 1334 1346 1421 1429 2204 2825 2914 2982 3012", "structure_Å": "C1 0.00 0.00 1.51; H2 -0.58 0.50 2.32; C3 1.39 -0.35 1.86; H4 1.58 -1.50 1.88; C5 1.98 0.18 3.16; H6 1.82 1.26 3.24; H7 1.50 -0.30 4.04; H8 3.06 -0.02 3.21; Mo(s) -1.32 0.99 0.04; Mo(s) -0.46 -1.62 0.04; Mo(s) 1.44 0.96 0.05; Mo(s) 2.40 -1.62 0.08"}, "doubts": ["Some of these results are doubtful; see the notes after them."], "notes_on_the_results": {"doubts": ["In DFT 4 of its 5 starts didn't stay whole, and the lowest of those became CH3CCH* + H*, so this minimum may be a high and short-lived one, whose energy is no guide to how strongly the face binds it."]}, "run_times": ["a search for a fragment's poses with the learned potential PET-MAD (72 atoms): 157 s on 16 vCPUs (AMD EPYC).", "relaxations with a learned potential, and not DFT (72 atoms): 20 s on one shared H100.", "rev-vdW-DF2 relaxation of a slab, 6 runs (64 to 72 atoms): 29 to 260 s each on 16 vCPUs (AMD EPYC).", "rev-vdW-DF2 single point on a slab, with a search for lower electronic states, 3 runs (64 to 72 atoms): 20 to 442 s each on 16 vCPUs (AMD EPYC).", "r²SCAN+rVV10 single point on a slab, with a search for lower electronic states, 2 runs (64 to 72 atoms): 119 to 166 s each on 16 vCPUs (AMD EPYC).", "optB88-vdW single point on a slab, with a search for lower electronic states, 2 runs (64 to 72 atoms): 41 to 52 s each on 16 vCPUs (AMD EPYC).", "RPBE single point on a slab, with a search for lower electronic states, 2 runs (64 to 72 atoms): 45 to 107 s each on 16 vCPUs (AMD EPYC, Intel Xeon).", "rev-vdW-DF2 force constants of an adsorbate by finite differences in the DFT code, 2 runs (72 atoms): 297 to 418 s each on 16 vCPUs (AMD EPYC)."]}